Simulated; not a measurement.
{"formula": "Cs2PaS3", "space_group": "C2/m", "property": "altermagnetism and spin splitting", "method": {"name": "r²SCAN+rVV10", "program": "dft", "known_error": "Its classing of a given order agreed with a second analysis for all 137 antiferromagnets in our tests, so it is as sure as the calculated order and structure."}, "notes": ["The values leave out spin–orbit coupling.", "The remaining notes are on the crystal's structure and ground state.", "Few compounds of Pa have been made, so a missing competing phase is likelier than usual.", "A partly filled 5f shell has several states in r²SCAN, and a calculation can end in one that is up to 0.1 eV per atom above the lowest, with another gap and another ranking of the magnetic orders.", "The moments on protactinium are the spins alone, without the orbital moment, which opposes the spin and is usually as large or larger. The real moments on protactinium, and their order, may be quite different, or they may vanish.", "r²SCAN puts the filled 5f levels of protactinium too high and the empty ones too low, so the real gap may be much wider than r²SCAN's.", "With spin–orbit coupling a gap in r²SCAN+rVV10 is usually too narrow, so it needn't be nearer the real one than the gap without.", "r²SCAN+rVV10 can choose the wrong magnetic order, or give one to a crystal that really has none."], "values": {"is_altermagnet": false, "largest_spin_moment_within_a_sphere_μB": 0.95}, "structure": {"cell": {"a": 7.557, "b": 13.015, "c": 8.425, "beta": 107.54}, "sites": [["Cs", "2a", 0, 0, 0], ["Cs", "2d", 0, 0.5, 0.5], ["Cs", "4g", 0, 0.3518, 0], ["Pa", "4h", 0, 0.1679, 0.5], ["S", "4i", 0.1717, 0, 0.6871], ["S", "8j", 0.2355, 0.1974, 0.305]], "relaxed_in": "r²SCAN+rVV10", "starting_structure": "a guess, made by putting other elements into another crystal's structure, and relaxing or resizing it with learned potentials"}, "ground_state": {"method": "r²SCAN+rVV10", "program": "dft", "energy_above_hull_meV_per_atom": 0, "magnetic_order": "antiferromagnetic"}, "notes_on_the_results": {"notes": ["In the calculated order, spins are opposed in all of the Pa–Pa pairs at 4.34 Å and in all at 4.37 Å. The real crystal's pattern can be another.", "It isn't an altermagnet, since an inversion takes one spin's atoms to the other's, which makes the two spins' bands the same at every k-point. None of the orders that were searched is one."]}}